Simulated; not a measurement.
{"formula": "CuSbO3F", "space_group": "P-1", "property": "magnetic ground state among collinear orders", "method": {"name": "r²SCAN", "program": "dft", "known_error": "On insulators without a U in our tests, it told rightly whether a magnet has a net moment or is an antiferromagnet in 124 of 135, missed measured ordered moments by 0.4 μB on average, and gave an order to 9 of 22 that really have none. Its competing phases and elements may have used any of our builds. Put on one zero, their energies agreed within 0.13 meV per atom in nine of ten, but about one magnetic run in fifty ended in another state."}, "notes": ["The moments are spins alone, and a site's is that within a sphere whose radius is about 0.4 of its atom's shortest bond.", "A label such as O1 counts that element's sites, in the structure's order.", "The values with spin–orbit coupling rest on a further run, with no atom moved and the spins started along c. All the others leave it out."], "caution": "Some of these results are doubtful; see the notes after them.", "structure": {"cell": {"a": 3.876, "b": 6.641, "c": 6.664, "alpha": 59.33, "beta": 83.22, "gamma": 79.62}, "sites": [["Cu", "2i", 0.2298, 0.3465, 0.2003], ["Sb", "2i", 0.2404, 0.185, 0.7784], ["O", "2i", 0.1688, 0.4036, 0.894], ["O", "2i", 0.2483, 0.9101, 0.1338], ["O", "2i", 0.2917, 0.371, 0.4567], ["F", "2i", 0.3428, 0.8952, 0.7368]], "relaxed_in": "r²SCAN", "starting_structure": "a calculated one from the Open Quantum Materials Database"}, "values": {"magnetic_order": "antiferromagnetic", "kind_of_order_is_decided_in_this_method": true, "net_moment_μB_per_formula_unit": 0.0, "site_moments_μB": {"Cu": [0.67, -0.67], "O1": [0.04, -0.04], "O3": [0.06, -0.06], "F": [0.03, -0.03]}, "with_spin_orbit": {"sizes_of_spin_moments_μB": {"Cu": 0.66}}, "without_it_on_the_same_k_points": {"sizes_of_spin_moments_μB": {"Cu": 0.67}}, "list_of_orders": [{"order": "the ground state's order (spins opposed in all of the Cu–Cu pairs at 2.92 Å, none at 3.22 Å, none at 4.64 Å and none at 5.35 Å)", "energy_meV_per_magnetic_atom": -12.2}, {"order": "spins opposed in all of the Cu–Cu pairs at 2.92 Å, all at 3.22 Å, none at 4.64 Å and none at 5.35 Å", "energy_meV_per_magnetic_atom": -12.1}, {"order": "spins opposed in all of the Cu–Cu pairs at 2.92 Å, all at 3.22 Å, all at 4.64 Å and none at 5.35 Å", "energy_meV_per_magnetic_atom": -11.6}, {"order": "spins opposed in all of the Cu–Cu pairs at 2.92 Å, none at 3.22 Å, all at 4.64 Å and none at 5.35 Å", "energy_meV_per_magnetic_atom": -11.3}, {"order": "parallel spins", "energy_meV_per_magnetic_atom": 0}]}, "ground_state": {"method": "r²SCAN", "program": "dft", "energy_above_hull_meV_per_atom": 112}, "notes_on_the_results": {"notes": ["By their coarse meshes of k-points, the list's energies can be several meV off.", "Spins are opposed in all of the Cu–Cu pairs at 2.95 Å and in none at 3.21 Å. The spins form alternating (1 −1 1) layers, 2.4 Å apart.", "This is the lowest state found from 17 collinear starts. The list's distances and energies, per Cu, are from rougher runs with fewer k-points, on the structure relaxed from parallel spins. With the two compared states relaxed and with the full k-points, this state lies 15.1 meV per Cu below parallel spins. The list leaves out further states, from −10.3 up.", "Without a U, the gap in r²SCAN of a compound with moments on an open d shell can be several times too narrow."]}}